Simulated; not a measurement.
{"material": "CaHg3", "space_group": "P6_3/mmc (194)", "method": "Plane-wave PAW DFT in our DFT code, on a perfect, fully ordered crystal, which may really be disordered, or stable only at another pressure or temperature. The main method, r²SCAN, relaxed it at 0 K within its space group, and searched its primitive cell for a lower electronic or magnetic state. Its Fermi surface is in r²SCAN, PBEsol, LAK (the meta-GGA of Lebeda, Aschebrock and Kümmel), HSE06 and r²SCAN with spin–orbit coupling, all from that structure and any moments, with no further search. Spin–orbit coupling is left out unless it's named. The interpolated bands were cut into sheets at a row of energies, for a thermal mean at 295 K, and Chambers's formula was summed over the electrons' semiclassical orbits on them, without magnetic breakdown. Except in any section on phonons, the scattering isn't calculated. Every state is assumed to have either the same mean free path λ or the same relaxation time, whose size then cancels from the weak-field Hall coefficient. In r²SCAN, PBEsol, LAK, HSE06 and r²SCAN with spin–orbit coupling the sheets are the program's coarser ones, since the run with the usual ones failed. The Hall tensors for assumed scattering in r²SCAN, PBEsol, LAK, HSE06 and r²SCAN with spin–orbit coupling, at 295 K, and any bands' parts of them, come instead from further runs, in which our own code summed the weak-field limit of Chambers's formula over the sheets' triangles, with no orbits. Those sheets were cut at the usual accuracy, though in r²SCAN, PBEsol, LAK, HSE06 and r²SCAN with spin–orbit coupling without the program's optional refinement.", "definitions": "The Hall tensor R is that of E = (R B) × J, and is negative for electrons. Its mean is a third of its trace. The Hall density is 1/|eR|, from that mean, and counts the carriers only for a single round pocket. ρλ is the resistivity times an equal path, and its mean is that of the mean conductivity. The Hall mobility is the size of the mean R over the mean resistivity, so in an anisotropic metal it mixes directions. It's left out where the anisotropy is extreme, or puts it above the mobility for every choice of axes. The ballistic conductance is per area of the named plane. x lies along a, y in the plane of a and b, and z at right angles to both.", "tests": "Our tests, as shares of a Hall tensor's largest component (or of 0.5e-10 m³/C, if that is more), for assumed scattering: in the main method, finer meshes and sheets moved about 4,000 metals' tensors at 0 K by a median 0.3%, about one in 100 by over 10%, and the worst by 56%. Our own sum over the triangles stands in for the orbits where the usual sheets failed, where ρλ differs over tenfold between directions, or where the tensors at 0 and 295 K lie very far apart. In PBEsol, VASP with BoltzTraP2 repeated 131 cells of up to 8 atoms within a median 2.5% for equal paths and 5% for equal times, though a tenth were over about 20% off, and the worst 73%. The finer settings moved the mean transverse magnetoresistance at 100 T nm by a median 0.3% of itself and up to 20%, where it's over 0.001%. HSE06's k-mesh is twice as coarse as the others', and neither it nor the phonons' meshes were tested.", "lab_check": "Our Hall coefficients missed their lab check, which was fixed beforehand for equal paths. In 15 nonmagnetic compounds at room temperature, two of them silicides and none an aluminide, the main method's differed from the measured ones by a median 59%, with one sign wrong, and 5 of 14 elements' signs were wrong too. For equal times the compounds' differed by 57%, with no sign wrong. With the phonons' own scattering they differed by 39%, with no sign wrong, in the 14 that gave a value. Most of the measurements are of films or were read off figures, and three doubtful ones were left out. Other studies of three of our worst misses, which we looked for only afterwards, differ from those used by up to tenfold and lie nearer to ours, so these figures may overstate our errors up to twofold.", "series": ["The Ca–Hg system: Hall coefficients", "Crystals in P6_3/mmc with 6 Hg and 2 X in the primitive cell: Hall coefficients"], "doubts": ["Some of these results are doubtful; see the notes after them."], "with_the_phonons'_scattering": "Its phonons weren't calculated, so its stability is unchecked too.", "Hall_coefficient_at_295_K_for_assumed_scattering_1e-10_m3_C": {"r²SCAN": {"equal_mean_free_paths": {"field along a": -2.67, "field along c": 0.545, "mean": -1.6}, "equal_relaxation_times": {"field along a": -1.46, "field along c": -0.058, "mean": -0.994}}, "PBEsol": {"equal_mean_free_paths": {"field along a": -2.71, "field along c": 0.64, "mean": -1.59}, "equal_relaxation_times": {"field along a": -1.53, "field along c": 0.07, "mean": -0.996}}, "LAK": {"equal_mean_free_paths": {"field along a": -2.75, "field along c": 0.56, "mean": -1.65}, "equal_relaxation_times": {"field along a": -1.52, "field along c": -0.078, "mean": -1.04}}, "HSE06": {"equal_mean_free_paths": {"field along a": -2.5, "field along c": 0.535, "mean": -1.49}, "equal_relaxation_times": {"field along a": -1.41, "field along c": 0.071, "mean": -0.916}}, "r²SCAN with spin–orbit coupling": {"equal_mean_free_paths": {"field along a": -3.65, "field along c": 0.788, "mean": -2.17}, "equal_relaxation_times": {"field along a": -2.13, "field along c": -0.535, "mean": -1.6}}}, "its_mean_for_equal_paths": {"sign": "All 5 methods with a value have it negative, though they share that assumption.", "range_across_methods_1e-10_m3_C": 0.68, "as_percent_of_their_mean_size": 40.0}, "from_that_mean": {"r²SCAN": {"sign": "as of electrons", "Hall_density_1e22_per_cm3": 3.9, "Hall_density_per_atom": 0.957, "Hall_mobility_for_each_nm_of_path_cm2_V_s": 1.28}, "PBEsol": {"sign": "as of electrons", "Hall_density_1e22_per_cm3": 3.92, "Hall_density_per_atom": 0.962, "Hall_mobility_for_each_nm_of_path_cm2_V_s": 1.27}, "LAK": {"sign": "as of electrons", "Hall_density_1e22_per_cm3": 3.79, "Hall_density_per_atom": 0.93, "Hall_mobility_for_each_nm_of_path_cm2_V_s": 1.36}, "HSE06": {"sign": "as of electrons", "Hall_density_1e22_per_cm3": 4.19, "Hall_density_per_atom": 1.03, "Hall_mobility_for_each_nm_of_path_cm2_V_s": 1.17}, "r²SCAN with spin–orbit coupling": {"sign": "as of electrons", "Hall_density_1e22_per_cm3": 2.88, "Hall_density_per_atom": 0.707, "Hall_mobility_for_each_nm_of_path_cm2_V_s": 1.41}}, "by_band_in_r²SCAN_for_equal_paths": {"about": "The bands near the Fermi level, upwards in energy, but for those with next to no part. Two that a screw axis sticks together on a face of the zone count as one.", "bands": [{"percent_of_the_conductivity": 54.2, "part_of_the_mean_Hall_coefficient_1e-10_m3_C": 1.11}, {"percent_of_the_conductivity": 39.7, "part_of_the_mean_Hall_coefficient_1e-10_m3_C": -2.01}, {"percent_of_the_conductivity": 6.2, "part_of_the_mean_Hall_coefficient_1e-10_m3_C": -0.698}]}, "magnetoresistance": {"about": "The rise of the resistivity in a field, in % and to no finer than 0.001, for equal paths. It depends only on the field times the path. A mean is over fields and currents along x, y and z. These values have no lab check.", "transverse_mean": {"r²SCAN": {"100 T nm": 4.6, "1000 T nm": 79.0}, "PBEsol": {"100 T nm": 4.7, "1000 T nm": 79.0}, "LAK": {"100 T nm": 4.9, "1000 T nm": 80.0}, "HSE06": {"100 T nm": 4.7, "1000 T nm": 80.0}, "r²SCAN with spin–orbit coupling": {"100 T nm": 3.4, "1000 T nm": 66.0}}, "longitudinal_mean": {"r²SCAN": {"100 T nm": 2.6, "1000 T nm": 38.0}, "PBEsol": {"100 T nm": 2.6, "1000 T nm": 38.0}, "LAK": {"100 T nm": 2.9, "1000 T nm": 39.0}, "HSE06": {"100 T nm": 2.6, "1000 T nm": 38.0}, "r²SCAN with spin–orbit coupling": {"100 T nm": 1.7, "1000 T nm": 30.0}}, "in_r²SCAN_at_100_T_nm": {"field along x": {"current along x": 2.7, "current along y": 4.5, "current along z": 5.6}, "field along y": {"current along x": 4.5, "current along y": 2.7, "current along z": 5.6}, "field along z": {"current along x": 3.8, "current along y": 3.8, "current along z": 2.5}}}, "Fermi_surface": {"r²SCAN": {"rho_lambda_1e-16_ohm_m2": {"along a": 13.4, "along c": 11.2, "mean": 12.6}, "mean_speed_1e5_m_s": 9.24, "ballistic_conductance_1e15_S_m2": {"(0001)": 0.627, "(10-10)": 0.553, "(11-20)": 0.571, "(10-11)": 0.615}}, "PBEsol": {"rho_lambda_1e-16_ohm_m2": {"along a": 13.2, "along c": 11.4, "mean": 12.5}, "mean_speed_1e5_m_s": 8.97, "ballistic_conductance_1e15_S_m2": {"(0001)": 0.623, "(10-10)": 0.559, "(11-20)": 0.577, "(10-11)": 0.615}}, "LAK": {"rho_lambda_1e-16_ohm_m2": {"along a": 13.1, "along c": 10.6, "mean": 12.1}, "mean_speed_1e5_m_s": 9.2, "ballistic_conductance_1e15_S_m2": {"(0001)": 0.661, "(10-10)": 0.568, "(11-20)": 0.587, "(10-11)": 0.639}}, "HSE06": {"rho_lambda_1e-16_ohm_m2": {"along a": 13.4, "along c": 11.6, "mean": 12.8}, "mean_speed_1e5_m_s": 10.4, "ballistic_conductance_1e15_S_m2": {"(0001)": 0.607, "(10-10)": 0.549, "(11-20)": 0.566, "(10-11)": 0.604}}, "r²SCAN with spin–orbit coupling": {"rho_lambda_1e-16_ohm_m2": {"along a": 15.4, "along c": 15.3, "mean": 15.3}, "mean_speed_1e5_m_s": 8.08, "ballistic_conductance_1e15_S_m2": {"(0001)": 0.474, "(10-10)": 0.475, "(11-20)": 0.483, "(10-11)": 0.493}}}, "at_0_K": {"Hall_coefficient_1e-10_m3_C": {"r²SCAN": {"equal_mean_free_paths": {"field along a": -2.89, "field along c": 0.6, "mean": -1.73}, "equal_relaxation_times": {"field along a": -1.55, "field along c": -0.027, "mean": -1.04}}}, "largest_change_of_a_component_with_finer_meshes_and_sheets_in_r²SCAN": {"equal_mean_free_paths": {"1e-10_m3_C": 0.003, "percent_of_the_largest_component": 0.1}, "equal_relaxation_times": {"1e-10_m3_C": 0.003, "percent_of_the_largest_component": 0.2}}}, "copper_calculated_likewise": {"Hall_coefficient_at_295_K_1e-10_m3_C": {"with_the_phonons'_scattering": {"r²SCAN": -0.399, "PBEsol": -0.389, "RPBE": -0.477}, "equal_mean_free_paths": {"r²SCAN": -0.357, "PBEsol": -0.358, "LAK": -0.35, "HSE06": -0.375}, "equal_relaxation_times": {"r²SCAN": -0.452, "PBEsol": -0.453, "LAK": -0.444, "HSE06": -0.472}}, "transverse_magnetoresistance_at_100_T_nm_percent": {"r²SCAN": 0.027, "PBEsol": 0.027, "LAK": 0.027, "HSE06": 0.028}}, "structure_in_r²SCAN": {"conventional_cell": {"lengths_A": [6.6844, 6.6844, 5.0762], "angles_deg": [90.0, 90.0, 120.0]}, "primitive_vectors_A": [[6.6844, 0.0, 0.0], [-3.3422, 5.7889, 0.0], [0.0, 0.0, 5.0762]], "fractional_sites": [["Ca", 0.3333, 0.6667, 0.25], ["Ca", 0.6667, 0.3333, 0.75], ["Hg", 0.8375, 0.6749, 0.25], ["Hg", 0.3251, 0.1625, 0.25], ["Hg", 0.8375, 0.1625, 0.25], ["Hg", 0.1625, 0.3251, 0.75], ["Hg", 0.6749, 0.8375, 0.75], ["Hg", 0.1625, 0.8375, 0.75]]}, "notes_on_the_results": {"doubts": ["In HSE06 the program warned of a possible lower state, with a gap or unpaired spins, though true metals can get that warning too. None was searched for.", "For a field along at least one axis, the Hall coefficient's sign depends on the scattering."]}, "run_times": ["r²SCAN relaxation of the crystal, with a search for lower electronic states, in our DFT code (8 atoms): 96 s on 32 vCPUs (Intel Xeon).", "r²SCAN Fermi sheets at 295 K, with their orbits in a magnetic field, in our DFT code, in which at least one calculation stopped for want of memory: 34 s on 16 vCPUs (AMD EPYC).", "r²SCAN Fermi sheets at 295 K, with their orbits in a magnetic field, in our DFT code (8 atoms): 64 s on 16 vCPUs (AMD EPYC).", "r²SCAN Fermi sheets at 0 K, with their orbits in a magnetic field, in our DFT code, 2 runs (8 atoms): 73 to 75 s each on 16 vCPUs (AMD EPYC, Intel Xeon).", "PBEsol Fermi sheets at 295 K, with their orbits in a magnetic field, in our DFT code, in which at least one calculation stopped for want of memory: 80 s on 16 vCPUs (Intel Xeon).", "PBEsol Fermi sheets at 295 K, with their orbits in a magnetic field, in our DFT code (8 atoms): 64 s on 16 vCPUs (Intel Xeon).", "LAK Fermi sheets at 295 K, with their orbits in a magnetic field, in our DFT code, in which at least one calculation stopped for want of memory: 83 s on 16 vCPUs (Intel Xeon).", "LAK Fermi sheets at 295 K, with their orbits in a magnetic field, in our DFT code (8 atoms): 68 s on 16 vCPUs (AMD EPYC).", "HSE06 Fermi sheets at 295 K, with their orbits in a magnetic field, in our DFT code, in which at least one calculation stopped for want of memory: 149 s on 16 vCPUs (Intel Xeon).", "HSE06 Fermi sheets at 295 K, with their orbits in a magnetic field, in our DFT code (8 atoms): 142 s on 16 vCPUs (Intel Xeon).", "r²SCAN with spin–orbit coupling Fermi sheets at 295 K, with their orbits in a magnetic field, in our DFT code, in which at least one calculation stopped for want of memory: 277 s on 16 vCPUs (Intel Xeon).", "r²SCAN with spin–orbit coupling Fermi sheets at 295 K, with their orbits in a magnetic field, in our DFT code (8 atoms): 110 s on 16 vCPUs (Intel Xeon).", "r²SCAN Fermi sheets at 295 K, for the sum over their triangles, in our DFT code (8 atoms): 57 s on 16 vCPUs (AMD EPYC).", "PBEsol Fermi sheets at 295 K, for the sum over their triangles, in our DFT code (8 atoms): 27 s on 16 vCPUs (AMD EPYC).", "LAK Fermi sheets at 295 K, for the sum over their triangles, in our DFT code (8 atoms): 80 s on 16 vCPUs (AMD EPYC).", "HSE06 Fermi sheets at 295 K, for the sum over their triangles, in our DFT code (8 atoms): 199 s on 16 vCPUs (Intel Xeon).", "r²SCAN with spin–orbit coupling Fermi sheets at 295 K, for the sum over their triangles, in our DFT code (8 atoms): 89 s on 16 vCPUs (AMD EPYC)."]}